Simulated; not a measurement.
{"formula": "GdRh", "space_group": "Pm-3m", "property": "sound speeds, the Debye temperature, and rough estimates of the thermal conductivity", "method": {"name": "Christoffel's equation for sound, starting from the crystal as relaxed in optB88-vdW", "program": "VASP 6.6.1", "run_in": "optB88-vdW", "by_quantity": ["Debye temperature, longitudinal speed of sound, transverse speed of sound: optB88-vdW, from the elastic constants"], "in_general": "The elastic constants, from strained cells in the ground state's own method, give the speeds and the Debye temperature. Cahill's model gives the conductivity of a glass, and Slack's formula a rough one for the crystal, with no scattering calculated and the anharmonicity guessed from Poisson's ratio. In our test on 51 measured crystals, with r²SCAN's elastic constants, Slack's was typically off by a factor of 2.6, either way. The ground state's own program gives the stresses. Our own scripts fit the elastic constants to them, and apply the published formulas."}, "values": {"longitudinal_sound_speed_of_a_polycrystal_in_km/s": 3.71, "shear_sound_speed_of_a_polycrystal_in_km/s": 1.6, "Debye_mean_of_the_sound_speeds_in_km/s": 1.81, "highest_sound_speed_in_any_direction_in_km/s": 3.74, "lowest_sound_speed_in_any_direction_in_km/s": 1.54, "acoustic_impedance_of_a_polycrystal_in_MRayl": 39.0, "Debye_temperature_from_the_elastic_constants_in_K": 196, "least_lattice_thermal_conductivity_at_300_K_by_Cahill's_model_in_W/(m_K)": 0.49, "lattice_thermal_conductivity_at_300_K_by_Slack's_formula_in_W/(m_K)": null}, "structure": {"cell": {"a": 3.452}, "sites": [["Gd", "1a", 0, 0, 0], ["Rh", "1b", 0.5, 0.5, 0.5]], "relaxed_in": "optB88-vdW", "starting_structure": "a measured one from the Crystallography Open Database"}, "notes_on_the_results": {"notes": ["Sound, from the elastic constants by VASP's optB88-vdW: in a polycrystal 3.71 km/s lengthwise and 1.60 in shear, from a bulk modulus of 109 GPa, a shear modulus of 26.8 GPa and a density of 10.50 g/cm³. Its acoustic impedance is 39.0 MRayl.", "The three waves' speeds in km/s are 3.68, 1.64 and 1.64 along a. Over all directions they range from 1.54 to 3.74.", "Debye temperature: 196 K, from a mean speed of 1.81 km/s, which is over the single crystal's directions and weights the slowest waves most.", "Cahill's model gives 0.49 W/(m K) at 300 K for the conductivity that its lattice would have as a glass, which is roughly the least that it could have.", "In optB88-vdW it is a metal, whose electrons carry and scatter heat, so Slack's estimate is left out."]}, "run_times": {"this_calculation": ["The learned potential PET-OMat, finite-difference Hessian to precondition DFT's relaxation, 3 runs (2 atoms): 1 s each on 4 vCPUs (AMD EPYC), summing to 3 s.", "VASP, optB88-vdW relaxation in a fixed cell for the elastic constants, 3 runs (2 atoms, 24×24×24 k-mesh, spin-polarised, 1 step): 2.4 to 21 min each on 16 vCPUs, summing to 42 min.", "Together these used 11 vCPU-hours."]}}